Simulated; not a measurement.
{"formula": "Ni", "space_group": "Fm-3m", "property": "relaxed structure and ground state", "method": {"name": "rVV10", "program": "VASP 6.6.1", "in_general": "The crystal is relaxed with density functional theory in VASP, a plane-wave PAW code, using rVV10, a nonlocal van der Waals functional, with spin. DFT starts from a learned potential's guess (PET-MAD or PET-OMat) where that lies near the starting structure, and from the starting structure too where the guess goes far. A few collinear magnetic orders are tried wherever a moment survives, and the relaxation keeps the starting symmetry unless such an order lowers it. All this is at 0 K, for perfectly ordered crystals, without zero-point energy, spin–orbit coupling or a Hubbard U. VASP gives the energies, forces and stresses, and our own optimiser moves the atoms and the cell, with the stress corrected for the finite cutoff.", "caveats": ["This functional's exchange is a GGA's, which makes a magnetic insulator's gap far too narrow, or closes it. In our test rev-vdW-DF2 gave NiCl₂ 1.0 eV, where HSE06 gave 4.2."]}, "notes": ["This functional's exchange is a GGA's, which makes a magnetic insulator's gap far too narrow, or closes it. In our test rev-vdW-DF2 gave NiCl₂ 1.0 eV, where HSE06 gave 4.2."], "structure": {"cell": {"a": 3.536}, "sites": [["Ni", "4a", 0, 0, 0]], "relaxed_in": "rVV10", "starting_structure": "a measured one from the Crystallography Open Database", "before_relaxation": {"space_group": "Fm-3m", "cell": {"a": 3.524}, "sites": [["Ni", "4a", 0, 0, 0]]}}, "values": {"volume_Å3_per_atom": 11.06, "density_g_per_cm3": 8.81, "formation_energy_eV_per_atom": 0.0, "band_gap_eV": 0.0, "magnetic_order": "ferromagnetic", "net_spin_moment_μB_per_formula_unit": 0.62, "largest_atomic_spin_moment_μB": 0.66}, "measured": ["Measured at 293 K: a = 3.524 Å (Suh et al., Journal of Materials Science, 1988; COD 9013024). The relaxed volume is 1.0% larger."], "notes_on_the_results": {"notes": ["Relaxed Ni: space group Fm-3m, 1 atom in the primitive cell, 11.06 Å³ per atom, 8.81 g/cm³", "Neighbours: Ni has 12 Ni at 2.50 Å [cuboctahedron].", "Formation energy: 0.000 eV per atom, from ferromagnetic fcc Ni (space group Fm-3m).", "Magnetism: ferromagnetic, with a net moment of 0.62 μB per formula unit (μ₀M = 0.650 T). The moments within atomic spheres, whose radii are about 0.4 of each atom's shortest bond and so grow with it, are Ni 0.66 μB.", "This is the lowest state found from seven collinear starts. On the structure relaxed from parallel spins, rougher runs with fewer k-points give the states these energies in meV per Ni, by the share of Ni–Ni pairs that are opposed: parallel, 0; 1/4 at 2.50 Å (0.5 μB on Ni), +43; half at 2.50 Å (0.3 μB on Ni), +53; 1/3 at 2.50 Å (0.3 μB on Ni), +54. With each relaxed and with the full k-points, the best other state of short period lies 52 meV per Ni higher. An order that turns over less often, as with two layers up and two down, or unevenly, as with one spin in four, lies closer to parallel spins, at +43 meV per Ni in the rougher runs, but isn't counted as the best other state. The list leaves out further states, from +55 up.", "Band gap (rVV10): none, so it is a metal. The density of states at the Fermi level, averaged over about 0.1 eV, is 1.71 per eV per atom. Its spin polarisation is 79%, in favour of the minority spin."]}, "run_times": {"this_calculation": ["VASP, rVV10 single point, 10 runs (light settings): from 8 s (1 atom, 15×15×15 k-mesh) to 76 s (4 atoms, 1,024 k-points, spin-polarised) on 16 vCPUs, summing to 5.4 min.", "The learned potential PET-OMat, finite-difference Hessian to precondition DFT's relaxation, 3 runs: from 8 s (1 atom) to 16 s (2 atoms) on 4 vCPUs (Intel Xeon), summing to 36 s.", "VASP, rVV10 relaxation, 3 runs (spin-polarised, 3 steps): from 70 s (1 atom, 16×16×16 k-mesh) to 3.1 min (2 atoms, 5,324 k-points) on 16 vCPUs, summing to 5.6 min.", "VASP, rVV10 single point with band energies (1 atom, 21×21×21 k-mesh, bands at 298 k-points, spin-polarised): 22 s on 16 vCPUs (Intel Xeon).", "Together these used 3.1 vCPU-hours."]}}